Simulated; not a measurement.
{"formula": "ScGa7N8", "space_group": "Cm", "property": "point defect", "of": {"defect": "O on N's site", "site": ["N", "2a", 0.7623, 0, 0.6538]}, "method": {"name": "r²SCAN supercell at one k-point, searched from several starting structures in PBEsol, corrected for its size, and set against HSE06's band edges, with the energies of the states that are stable or nearly so from a larger supercell of 128 atoms", "program": "VASP 6.6.1, with our DFT code for the band edges and the permittivity, and pydefect 0.10.1 for the correction", "known_error": "Twenty donors' levels were 0.15 eV from measured ones on average, but the seven deeper than 0.1 eV were 0.4 off and the worst 1.4; formation energies were 0.5 eV off for Schottky and Frenkel pairs, nearly all in halides, and a like calculation of neutral oxygen vacancies was 0.8 eV off; those tests had no larger supercell."}, "notes": ["Only the nearest neighbours are listed, so longer bonds may be left out. An element's sites are numbered in the order in which the structure lists them. HSE06 often makes so wide a gap too narrow, by a few tenths of an eV or, in the widest, by over 2 eV, so levels may lie further from one edge or both than is given, and one just inside the true gap may be missed. The edges' error also passes into the formation energies of charged states, and of those with a shallow or localised carrier.", "The remaining notes are on the crystal's structure and ground state.", "The gap in r²SCAN is typically 20 to 30% too narrow, by our tests."], "caution": "Some of these results are doubtful; see the notes after them.", "structure": {"cell": {"a": 10.434, "b": 6.445, "c": 7.64, "beta": 133}, "sites": [["Sc", "2a", 0, 0, 0], ["Ga", "2a", 0.0884, 0, 0.6671], ["Ga", "2a", 0.504, 0, 0.0043], ["Ga", "2a", 0.5812, 0, 0.6645], ["Ga", "4b", 0.2518, 0.2526, 0.5012], ["Ga", "4b", 0.338, 0.248, 0.1709], ["N", "2a", 0.1984, 0, 0.9997], ["N", "2a", 0.2771, 0, 0.6679], ["N", "2a", 0.6937, 0, 0.0023], ["N", "2a", 0.7623, 0, 0.6538], ["N", "4b", 0.027, 0.2599, 0.1763], ["N", "4b", 0.4406, 0.2518, 0.5021]], "relaxed_in": "r²SCAN", "starting_structure": "an ordered model of a disordered alloy, made by putting other elements into a structure from the Materials Project or the Crystallography Open Database and relaxing it with the learned potential PET-OMat"}, "values": {"host_band_gap_eV": 3.38, "stable_charges": [1, 0], "transition_levels": [{"charges": "+1/0", "above_valence_band_eV": 3.36, "below_conduction_band_eV": 0.03, "kind": "shallow donor"}], "formation_energy_with_fermi_level_at_valence_band_top_eV": {"+1": -1.65, "0": 1.71, "-1": 5.89}, "formation_energy_with_fermi_level_in_mid_gap_eV": 0.04, "growth_for_these_energies": {"favours_the_defect": "most", "chemical_potentials_from_elements_at_0_K_eV": {"O": -4.39, "N": -1.31}, "in_equilibrium_with": ["the phases into which the crystal would decompose, in its place", "elemental Ga", "solid GaN from the Materials Project", "solid Sc₂O₃ from the Materials Project"]}}, "ground_state": {"method": "r²SCAN", "program": "our DFT code", "energy_above_hull_meV_per_atom": 71, "magnetic_order": "none"}, "notes_on_the_results": {"notes": ["Charges from +1 to −1 were calculated, in a supercell of 64 atoms whose images lie 10.0 Å apart. There, at one mean-value k-point, away from Γ, VASP relaxed 39 defect structures with PBEsol, and then, with r²SCAN, the best at each charge that the defect held. A relaxation stops, often at its first step in the second functional, once it is predicted to gain under 4 meV more in the first or 8 meV in the second, and that gain is counted. One that runs out of steps may have up to 50 meV left. The size correction (after Kumagai and Oba) uses a static permittivity of 10.1 to 11.2 by axis. Each of three sites of N had its own search through the charges. The numbers here are for the site N4, on which the defect costs least in r²SCAN, to within 0.05 eV, at a charge of +1. Of the six sites that N has, only three were calculated.", "Aligned by the mean electrostatic potential, HSE06's valence-band top lies 0.53 eV below r²SCAN's, and its conduction-band bottom 0.28 eV above r²SCAN's, whose gap is 2.56 eV with the supercell's settings. Unless it is said below, a deep level stays put while those edges move, so its depth changes by that edge's shift.", "With r²SCAN, VASP also relaxed the states that are stable or nearly so in a larger supercell, of 128 atoms whose images lie 12.3 Å apart, and corrected them likewise. That changed their energies by +0.04 eV at +1. The results include those changes, while the structures and any other state's energy are the first cell's. Counting from the valence-band top, the first cell alone gave (+1/0) shallow, about 0.026 eV from the conduction-band bottom by a hydrogen-like model.", "The level (+1/0) is shallow: no deeper state of its electron was found by a search that began in PBEsol, and a hydrogen-like model with a calculated band mass of 0.21 free-electron masses binds it by roughly 0.026 eV. No negative state was found to be stable in the gap (though the crossing (+1/−1) lies only 0.38 eV inside the conduction band).", "At a charge of +1, it has 3 Ga at 2.01 Å and 1 Sc at 2.06 Å, where N had 3 Ga at 1.94 Å and 1 Sc at 2.05 Å.", "At a charge of −1 it or the atoms near it can rearrange, but the best such structure that was found misses being stable by 0.79 eV where it comes nearest: it has 2 Ga at 1.85 to 1.88 Å and 1 Sc at 2.01 Å, where N had 3 Ga at 1.94 Å and 1 Sc at 2.05 Å (of which 1 Ga is now 2.92 Å away), and lies 1.1 Å off the site.", "These energies put the crystal 71 meV per atom above its competing phases of other formulas, so it is taken as level with them, which narrows the chemical potentials' range or fixes them.", "The levels on the other sites are only for information, and are from r²SCAN's energies in the first supercell, counted from HSE06's valence-band top. On N5 it costs 0.03 eV more in mid-gap, and has (+1/0) shallow, about 0.026 eV from the conduction-band bottom by a hydrogen-like model. On N3 it costs 0.40 eV more in mid-gap, and has (+1/0) shallow, about 0.026 eV from the conduction-band bottom by a hydrogen-like model.", "N₂ and O₂ are taken as no richer than at 1000 K and 1 bar, and all else is at 0 K. With the Fermi level less than 1.65 eV above the valence-band top its energy is below zero, so it would form until it had pushed the Fermi level back. No growth is in equilibrium with so unstable a crystal. Its own atoms' chemical potentials are on average 0.07 eV higher than those that are used, and one element's may be several times that, which would shift the formation energies, but not the levels."]}, "run_times": {"this_property": ["Our DFT code, r²SCAN single point (16 atoms, 45 k-points): 11 s on 4 vCPUs (Intel Xeon 6975P-C).", "Our DFT code, HSE06 single point with band energies (16 atoms, 45 k-points, bands at 5 k-points): 92 s on 16 vCPUs (AMD EPYC).", "Our DFT code, r²SCAN single point with band energies (16 atoms, 100 k-points, bands at 4 k-points): 21 s on 4 vCPUs (AMD EPYC).", "Our DFT code, r²SCAN DFPT Γ-point phonons, permittivity and Born charges with their ground state (16 atoms, 96 k-points, further k-points of its own for the field's response): 2.6 min on 4 vCPUs (AMD EPYC 9R45).", "pydefect, finite-size charge corrections, 42 runs: 2 to 4 s each on 4 vCPUs (AMD EPYC), summing to 92 s.", "Its runs, timed or not, include those on the perfect crystal, and any on an element, but not those behind its hull of competing phases."]}}